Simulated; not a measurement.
{"material": "amorphous Al₈₂La₁₈ oxide", "nominal_atomic_percent": {"Al": 32.8, "La": 7.2, "O": 60.0}, "how_its_cells_were_made": "The learned potential PET-MAD-S 1.6 cooled 6 melts of about 100 atoms (starting temperature 3200 to 3700 K) at 69 to 81 K/ps, with its pressure corrected to DFT's, to 45% of their starting temperature, and then to 300 K in a few ps. VASP, in r²SCAN+rVV10 without spin, then relaxed each glass's atoms and volume at 0 K. Springs kept the hot anions from pairing. So fast a quench leaves more disorder than a real glass has, and the composition may really crystallise or unmix.", "cells": 6, "density": {"method": "The volume that VASP's r²SCAN+rVV10 gave after the learned potential's quench.", "known_error": "It was 4% from the measured density (root mean square) in 45 oxide glasses and dense films.", "g_per_cm3": 3.96}, "thermal_conductivity": {"method": "Calculated by the harmonic theory of Allen and Feldman, in r²SCAN+rVV10 without spin, by our plane-wave PAW DFT code. That relaxed each cell's atoms again at its volume, to 0.003 eV/Å, and found its force constants by perturbation theory, at 500 eV and Γ. They were interpolated to 4×4×4 wavevectors, with the long-ranged forces of the Born charges. A mode's diffusivity sums its couplings to the others by the heat flux, and we gave that sum's delta function a Gaussian's standard deviation of 1.4 meV, which is four spacings of the lower half of the modes. The modes have Bose–Einstein statistics, and the structure is frozen at every temperature. Anharmonicity, the long free paths of sound waves, any electrons' heat and a film's interfaces are left out.", "known_error": "It usually reads low, and it failed its check on films. For about 55 bulk oxide glasses at room temperature, it gave a median 0.8 of the measured value, and 0.65 to 1.1 for eight in ten. About a quarter of those were measured as diffusivities, which we multiplied by our own heat capacities. For 19 oxide and nitride films the median was 0.8 too, but that range was 0.5 to 1.6, and it predicted the changes between one laboratory's films no better than assuming none. In–Zn and In–Ga–Zn oxides read 0.45 to 0.75, and no oxide of Hf or Zr could be checked. Other temperatures are nearly unchecked, and the cold values can be much lower still, as Si₃N₄'s was at 100 K.", "numerical_tests": "In tests on three to fourteen oxide cells each, other k-points, a higher cutoff or HSE06 moved the value at 300 K by under 2%. Twice the atoms moved Al₂O₃'s by 2%, and SiO₂'s by −1 ± 8%. VASP's force constants, with our own sum, agreed within 3% in two cells.", "at_300_k_w_per_m_k": 1.12, "its_standard_error_over_the_cells": 0.03, "by_cell_at_300_k_w_per_m_k": {"1": 1.05, "2": 1.2, "3": 1.15, "4": 1.08, "5": 1.07, "6": 1.17}, "thermal_diffusivity_at_300_k_mm2_per_s": 0.477, "by_temperature_w_per_m_k": {"100 K": 0.454, "150 K": 0.698, "200 K": 0.885, "250 K": 1.02, "300 K": 1.12, "400 K": 1.25, "500 K": 1.32, "600 K": 1.37}}, "minimum_thermal_conductivity": {"method": "Cahill and Pohl's formula, for comparison, with the speeds of sound from Voigt's averages of VASP's r²SCAN+rVV10 elastic constants. For those a learned potential proposed how the ions follow a strain.", "known_error": "For about 75 oxides and nitrides, the value at 300 K was a median 1.0 times the measured one, and 0.7 to 1.6 for eight in ten. Such cells' Young's moduli average about a fifth under the measured ones, so the speeds are probably a tenth low.", "longitudinal_and_transverse_speeds_km_per_s": [6.5, 3.48], "at_300_k_w_per_m_k": 1.2, "at_high_temperature_w_per_m_k": 1.4}, "thermodynamics": {"method": "Our harmonic sums over the same r²SCAN+rVV10 modes of our DFT code, at constant volume.", "known_error": "They weren't checked against measurements. They leave out anharmonicity, expansion, the glass transition and the configurational entropy.", "heat_capacity_j_per_g_k": {"100 K": 0.202, "150 K": 0.329, "200 K": 0.437, "250 K": 0.525, "300 K": 0.594, "400 K": 0.688, "500 K": 0.745, "600 K": 0.781}, "vibrational_entropy_at_300_k_j_per_k_and_mole_of_atoms": 15.6, "zero_point_energy_mev_per_atom": 83.9}, "vibrations": {"method": "Our sums over the same harmonic r²SCAN+rVV10 modes and Allen–Feldman diffusivities of our DFT code, with the cells pooled. A participation ratio is 1 where all atoms share a mode's energy equally.", "known_error": "They weren't checked against measurements. In four cells of various glasses, VASP's wavenumbers agreed within about 5 cm⁻¹ (root mean square). So small a cell describes the lowest band poorly, and overstates a localised mode's participation ratio.", "columns": ["per cent of the modes", "their mean diffusivity in mm²/s", "per cent of the conductivity at 300 K", "their mean participation ratio at Γ", "per cent of the infrared intensity at Γ, by the Born charges of every cell"], "by_wavenumber_per_cm": {"0 to 100": [5.6, 0.661, 11.3, 0.12, 1.5], "100 to 200": [12.8, 0.549, 20.9, 0.37, 4.5], "200 to 300": [14.7, 0.548, 22.2, 0.48, 7.0], "300 to 400": [14.4, 0.528, 18.7, 0.49, 10.1], "400 to 500": [11.9, 0.453, 11.5, 0.46, 11.7], "500 to 600": [10.3, 0.353, 6.5, 0.39, 12.9], "600 to 700": [10.0, 0.286, 4.2, 0.34, 19.8], "700 to 800": [9.3, 0.236, 2.6, 0.24, 17.5], "800 to 900": [7.8, 0.225, 1.6, 0.19, 10.7], "900 to 1000": [3.0, 0.189, 0.4, 0.09, 3.9], "1000 to 1100": [0.2, 0.032, 0.0, 0.02, 0.3]}}, "dielectric_response": {"method": "Perturbation theory in r²SCAN+rVV10 by our DFT code, on a shifted 2×2×2 mesh, with the ions' part from the harmonic modes at Γ. One soft mode can dominate that part in a cell, so these are medians over every cell.", "known_error": "These weren't themselves checked against measurements. In 356 oxide cells both constants were a median 2% above those of a method in VASP, whose static constant erred by about 25% against measured oxides. That one was 1.6 to 1.8 times too high for five of nine films with much La or Zr, and only 0.4 to 0.6 of the four highest measured constants, those of Nb₂O₅, SrTa₂O₆, LaLuO₃ and a bismuth borate.", "electronic_dielectric_constant": 3.14, "static_dielectric_constant": 12.8, "mean_born_charges_e": {"Al": 2.74, "La": 3.95, "O": -1.98}}, "run_times": ["r²SCAN+rVV10 relaxation, perturbation theory with a field and Allen–Feldman sums in our DFT code, 6 runs (100 atoms): 357 to 609 s each on 16 vCPUs (AMD EPYC)."]}